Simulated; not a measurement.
{"formula": "BaLaCuO2(BO3)", "space_group": "P4bm", "property": "phonon spectrum", "method": {"name": "harmonic phonons by finite displacements in r²SCAN", "program": "The DFT code for the forces and phonopy 4.13 for the interpolation, with our own scripts for the force constants and sums", "known_error": "In our tests of r²SCAN on magnetic insulators, mostly with a U, the highest optical frequency at Γ, without any longitudinal shift, was typically 1% from the measured one and at worst 35% (17 crystals), and the entropy, which lacks the spins' part, up to 22% too low (4)."}, "notes": ["The force constants are from frozen waves at 6 distinct wavevectors, on a superlattice that is at least 11 Å across.", "The LO–TO splitting is from Born charges and ε∞ found by perturbation theory with PBEsol+U, on the crystal as relaxed in PBEsol+U, with a U of 7 eV on Cu, so the longitudinal modes and the highest frequency are less sure than the rest.", "The optical frequencies at Γ are without the shift of the longitudinal modes.", "The sums over the modes are given whether or not the crystal survives to each temperature, and leave out anharmonicity, thermal expansion and the spins' part.", "An instability between the calculated wavevectors could be missed, as could a weak one to a uniform strain.", "The Debye temperature is that of a Debye spectrum with the same mean frequency, and can lie far from the usual one, which rests on the sound waves.", "The dispersion's lines are in the reciprocal axes of the conventional cell, and run from Γ up to the wave that doubles the primitive cell. A point with * is interpolated, which is least sure for the lowest branches, and can make a real mode imaginary. At ζ = 0 the longitudinal modes have their shift for that direction.", "The remaining notes are on the crystal's structure and ground state.", "r²SCAN can choose the wrong magnetic order, or give one to a crystal that really has none."], "caution": "The crystal's structure or ground state is in some doubt; see the notes after the results.", "values": {"has_imaginary_modes": false, "highest_frequency_cm-1": 1319, "optical_frequencies_at_gamma_cm-1": [68, 70, 70, 92, 92, 119, 119, 120, 137, 150, 150, 153, 153, 159, 160, 173, 182, 196, 196, 204, 204, 223, 225, 257, 257, 263, 276, 276, 280, 280, 335, 335, 348, 363, 382, 475, 516, 516, 528, 551, 562, 588, 588, 725, 725, 914, 919, 1200, 1238, 1238, 1244], "highest_longitudinal_frequency_at_gamma_cm-1": 1312, "frequencies_at_zone_boundary_cm-1": {"Z": [47, 47, 60, 60, 75, 75, 87, 98, 120, 121, 121, 127, 150, 150, 153, 153, 158, 166, 174, 180, 197, 197, 201, 201, 222, 258, 260, 260, 277, 277, 280, 280, 310, 334, 334, 361, 366, 437, 466, 516, 516, 541, 549, 551, 588, 588, 725, 725, 914, 919, 1200, 1238, 1238, 1319], "X": [63, 63, 77, 77, 96, 96, 113, 113, 116, 116, 132, 132, 149, 149, 162, 162, 186, 186, 194, 194, 206, 206, 223, 223, 240, 240, 248, 248, 258, 258, 289, 289, 303, 303, 343, 343, 421, 421, 433, 433, 535, 535, 563, 563, 594, 594, 735, 735, 915, 915, 1210, 1210, 1258, 1258], "M": [72, 72, 77, 77, 97, 97, 103, 103, 106, 106, 142, 142, 155, 155, 166, 166, 182, 182, 202, 202, 221, 221, 236, 236, 249, 249, 269, 269, 282, 282, 291, 291, 316, 316, 323, 323, 406, 406, 479, 479, 498, 498, 553, 553, 598, 598, 730, 730, 916, 916, 1203, 1203, 1261, 1261], "R": [73, 73, 87, 87, 100, 100, 107, 107, 113, 113, 127, 127, 143, 143, 166, 166, 192, 192, 200, 200, 211, 211, 220, 220, 227, 227, 243, 243, 266, 266, 289, 289, 298, 298, 357, 357, 418, 418, 425, 425, 545, 545, 550, 550, 595, 595, 734, 734, 916, 916, 1214, 1214, 1257, 1257], "A": [79, 79, 81, 81, 97, 97, 100, 100, 115, 115, 136, 136, 140, 140, 178, 178, 183, 183, 205, 205, 215, 215, 227, 227, 248, 248, 275, 275, 284, 284, 287, 287, 321, 321, 331, 331, 400, 400, 482, 482, 498, 498, 548, 548, 600, 600, 730, 730, 916, 916, 1206, 1206, 1259, 1259]}, "dispersion_cm-1": {"(ζ, 0, 0)": {"ζ = 0": [0, 0, 0, 68, 70, 74, 92, 92, 119, 120, 120, 137, 150, 151, 153, 156, 159, 160, 173, 181, 196, 198, 204, 223, 225, 240, 257, 257, 263, 276, 276, 280, 288, 335, 348, 363, 382, 383, 475, 516, 528, 551, 551, 562, 588, 589, 725, 738, 914, 919, 1200, 1238, 1244, 1260], "ζ = 1/4*": [40, 46, 69, 82, 84, 85, 95, 103, 117, 118, 129, 135, 141, 149, 163, 163, 165, 170, 177, 197, 201, 204, 217, 217, 230, 246, 256, 259, 261, 268, 270, 282, 291, 322, 343, 362, 379, 401, 462, 484, 532, 539, 562, 562, 590, 592, 729, 738, 913, 918, 1201, 1230, 1245, 1262], "ζ = 1/2": [63, 63, 77, 77, 96, 96, 113, 113, 116, 116, 132, 132, 149, 149, 162, 162, 186, 186, 194, 194, 206, 206, 223, 223, 240, 240, 248, 248, 258, 258, 289, 289, 303, 303, 343, 343, 421, 421, 433, 433, 535, 535, 563, 563, 594, 594, 735, 735, 915, 915, 1210, 1210, 1258, 1258]}, "(ζ, ζ, 0)": {"ζ = 0": [0, 0, 0, 68, 70, 74, 92, 92, 119, 120, 120, 137, 150, 151, 153, 156, 159, 160, 173, 181, 196, 198, 204, 223, 225, 240, 257, 257, 263, 276, 276, 280, 288, 335, 348, 363, 382, 383, 475, 516, 528, 551, 551, 562, 588, 589, 725, 738, 914, 919, 1200, 1238, 1244, 1260], "ζ = 1/4*": [54, 67, 70, 80, 92, 94, 104, 109, 114, 123, 124, 133, 142, 150, 162, 162, 168, 180, 187, 202, 213, 217, 219, 224, 236, 243, 247, 262, 269, 276, 280, 280, 288, 328, 337, 353, 388, 402, 449, 504, 512, 531, 552, 562, 593, 595, 730, 736, 914, 918, 1202, 1221, 1250, 1263], "ζ = 1/2": [72, 72, 77, 77, 97, 97, 103, 103, 106, 106, 142, 142, 155, 155, 166, 166, 182, 182, 202, 202, 221, 221, 236, 236, 249, 249, 269, 269, 282, 282, 291, 291, 316, 316, 323, 323, 406, 406, 479, 479, 498, 498, 553, 553, 598, 598, 730, 730, 916, 916, 1203, 1203, 1261, 1261]}, "(0, 0, ζ)": {"ζ = 0": [0, 0, 0, 68, 70, 70, 92, 92, 119, 119, 137, 137, 150, 150, 153, 153, 159, 173, 181, 183, 196, 196, 204, 204, 223, 257, 257, 263, 276, 276, 280, 280, 298, 335, 335, 348, 367, 437, 475, 516, 516, 528, 552, 562, 588, 588, 725, 725, 914, 919, 1200, 1238, 1238, 1312], "ζ = 1/4*": [29, 29, 58, 66, 66, 77, 85, 85, 120, 120, 133, 134, 150, 150, 153, 153, 163, 171, 173, 181, 197, 197, 203, 203, 223, 258, 258, 261, 277, 277, 280, 280, 305, 335, 335, 355, 367, 437, 470, 516, 516, 533, 551, 557, 588, 588, 725, 725, 914, 919, 1200, 1238, 1238, 1316], "ζ = 1/2": [47, 47, 60, 60, 75, 75, 87, 98, 120, 121, 121, 127, 150, 150, 153, 153, 158, 166, 174, 180, 197, 197, 201, 201, 222, 258, 260, 260, 277, 277, 280, 280, 310, 334, 334, 361, 366, 437, 466, 516, 516, 541, 549, 551, 588, 588, 725, 725, 914, 919, 1200, 1238, 1238, 1319]}}, "density_of_states": {"bin_width_cm-1": 100, "percent_of_modes": [12, 24, 25, 8, 6, 11, 0, 4, 0, 4, 0, 0, 7, 0]}, "mean_frequency_cm-1": 373, "mean_frequency_by_element_cm-1": {"Ba": 100, "La": 140, "Cu": 209, "B": 878, "O": 405}, "debye_temperature_of_the_mean_frequency_K": 715, "widest_gap_cm-1": 281, "branch_groups": [{"branches": 44, "range_cm-1": [0, 564], "kinetic_energy_percent": {"O": 56, "Ba": 14, "Cu": 14, "La": 14}}, {"branches": 2, "range_cm-1": [588, 599], "kinetic_energy_percent": {"O": 90}}, {"branches": 2, "range_cm-1": [725, 738], "kinetic_energy_percent": {"B": 77, "O": 23}}, {"branches": 2, "range_cm-1": [913, 919], "kinetic_energy_percent": {"O": 100}}, {"branches": 4, "range_cm-1": [1200, 1319], "kinetic_energy_percent": {"B": 74, "O": 26}}], "zero_point_energy_meV_per_atom": 69.3, "vibrational_free_energy_meV_per_atom": {"50 K": 69, "100 K": 67, "200 K": 55, "298 K": 36, "600 K": -59, "1000 K": -239}, "vibrational_entropy_J_per_K_mol_atoms": {"50 K": 1.8, "100 K": 6.5, "200 K": 15.4, "298 K": 22.4, "600 K": 37.1, "1000 K": 49.1}, "isochoric_heat_capacity_J_per_K_mol_atoms": {"50 K": 4.0, "100 K": 9.7, "200 K": 16.0, "298 K": 19.0, "600 K": 22.7, "1000 K": 24.0}, "isochoric_specific_heat_at_298_K_J_per_g_K": 0.397, "mean_on_site_force_constant_N_per_m": {"Ba": 97, "La": 193, "Cu": 194, "B": 590, "O": 218}, "rms_displacement_along_one_axis_at_298_K_Å": {"Ba": 0.086, "La": 0.067, "Cu": 0.071, "B": 0.076, "O": 0.098}, "rms_displacement_along_one_axis_at_0_K_Å": {"Ba": 0.037, "La": 0.032, "Cu": 0.039, "B": 0.053, "O": 0.062}, "rms_displacement_by_axis_at_298_K_Å": {"Ba": {"c": 0.09, "perpendicular to c": 0.083}, "La": {"c": 0.071, "perpendicular to c": 0.065}, "Cu": {"c": 0.085, "perpendicular to c": 0.063}, "B": {"c": 0.077, "perpendicular to c": 0.076}, "O": {"c": 0.107, "perpendicular to c": 0.093}}}, "structure": {"cell": {"a": 5.564, "c": 7.543}, "sites": [["Ba", "2a", 0, 0, 0], ["La", "2a", 0, 0, 0.4951], ["Cu", "2b", 0.5, 0, 0.2656], ["B", "2b", 0.5, 0, 0.7666], ["O", "2b", 0.5, 0, 0.9502], ["O", "4c", 0.1541, 0.6541, 0.6791], ["O", "4c", 0.2519, 0.7519, 0.284]], "relaxed_in": "r²SCAN", "starting_structure": "a measured one from the Crystallography Open Database"}, "ground_state": {"method": "r²SCAN", "program": "dft", "energy_above_hull_meV_per_atom": 0, "magnetic_order": "antiferromagnetic"}, "notes_on_the_results": {"notes": ["The zone's boundary is listed only where a wave doubles the cell. The softest mode there has 37% of its kinetic energy on La, 25% on Ba, 23% on O and 15% on Cu, and moves the atoms mostly perpendicular to c. O moves furthest.", "The forces are those of its calculated antiferromagnetic order at 0 K.", "The remaining notes are on the crystal's structure and ground state.", "Without a U, the gap in r²SCAN of a compound with moments on an open d shell can be several times too narrow."]}, "run_times": {"this_property": ["r²SCAN single point, 74 runs (spin-polarised): from 35 s (18 atoms, 256 k-points) to 3.4 min (36 atoms, 128 k-points) on 16 vCPUs, summing to 2.3 h.", "PBEsol+U single point, 4 runs (18 atoms, 36 k-points, spin-polarised): from 14 s (light settings) to 22 s on 4 vCPUs (AMD EPYC), summing to 68 s.", "PBEsol+U single point, 2 runs (18 atoms, spin-polarised): 20 s (245 k-points) and 26 s (256 k-points) on 16 vCPUs (AMD EPYC).", "PBEsol+U search for the lowest filling of the orbitals, 2 runs (18 atoms, 18 k-points, spin-polarised, light settings): 13 to 17 s each on 4 vCPUs (AMD EPYC).", "PBEsol+U relaxation (18 atoms, 72 k-points, spin-polarised, 8 steps): 26 s on 16 vCPUs (AMD EPYC).", "PBEsol+U single point with band energies, 2 runs (18 atoms, 245 k-points, spin-polarised): 27 s (bands at 31 k-points) and 37 s (bands at 121 k-points) on 16 vCPUs (AMD EPYC).", "PBEsol+U DFPT permittivity and Born charges with their ground state (18 atoms, 96 k-points, 384-point k-mesh for the field's response in a reduced basis, spin-polarised): 4.7 min on 16 vCPUs (AMD EPYC).", "phonopy, phonon spectrum and thermal properties from given force constants (18 atoms): 3 s on 4 vCPUs (AMD EPYC).", "phonopy, phonon density of states from given force constants (18 atoms): 2 s on 4 vCPUs (AMD EPYC).", "phonopy, phonon dispersion from given force constants (18 atoms): 1 s on 4 vCPUs (AMD EPYC).", "Together these used 39 vCPU-hours."]}}